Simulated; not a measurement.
{"material": "amorphous Lu₂O₃ on 4H-SiC", "family": "amorphous insulators on GaN and silicon carbide", "design": {"channel": "4H-SiC", "host": "Lu", "guest": null, "share": 0.1, "nitrogen": 0}, "what": "band alignment of amorphous Lu₂O₃ on 4H-SiC(0001)", "method": "The line-up is the mean of 10 stacks in r²SCAN, and the insulator's edges are the median of 6 vibrating cells in dielectric-dependent PBE0. All were quenched with the learned potential PET-MAD. The channel's edges are HSE06's, with spin–orbit coupling. The code is our DFT code, but for the channel's lattice and spin–orbit shift and the permittivity, which are VASP's. The interfaces are abrupt, with no interlayer. A stack has a gap if r²SCAN gives it over 0.3 eV at its one k-point. The others are averaged in, and the barriers are unsound if they are the majority. The optical permittivity is from r²SCAN in VASP.", "check_against_measurements": {"summary": "Barriers for holes were compared with 18 photoemission values from three groups, mostly of simple oxides on GaN. A change of insulator within one group's values was 0.63 eV off, against 1.03 eV for predicting no change, but among the metal oxides alone it was hardly better than predicting no change. Barriers for electrons failed the same check (1.6 eV off, no better than no change), and oxynitrides, the interface's own dipole and the other properties are unchecked.", "properties": {"barrier for holes": {"bar": "missed, with an error in a change of 0.63 eV, where 0.5 was allowed and predicting no change gives 1.03", "least_change_taken_as_resolved": "0.65 eV"}}, "failed": {"barrier for electrons": "an error in a change of 1.63 eV, against a bar of 0.50 and 1.60 for predicting no change"}}, "known_limit": "Against 12 measured cases on GaN and SiC, ten of this method's conduction edges were within about 0.8 eV, as often high as low. MgO's was about 3 eV too low, and that of an oxide of Al and Ti 1.5 eV too high. So a change in the barrier for electrons between insulators was no better than predicting none.", "caveats": ["By our own rule, a cell is partly crystallised if its cations' strongest Bragg peak is over half a perfect crystal's. Glassy ones have 0.15 to 0.4 of it, and some lie between.", "The hybrid's gaps of these glasses can miss those of real films by about 2 eV either way. Silica's is 9.9 eV against a measured 8.9 (Afanas'ev and Stesmans, 2000), and MgO's barriers on GaN are 2.3 eV for holes and 0.1 for electrons, against a measured 1.2 and 2.8 (Supardan and colleagues, 2019)."], "caution": "Some of these results are doubtful; see the notes after them.", "percent_of_stacks_with_a_gap": 100.0, "channel_gap_ev": 3.137, "values": {"electron_barrier_ev": -0.023, "hole_barrier_ev": 2.38, "insulator_gap_ev": 5.494, "density_g_cm3": 9.266, "optical_permittivity": 3.665}, "standard_errors_of_sampling": {"electron_barrier_ev": 0.11, "hole_barrier_ev": 0.084, "insulator_gap_ev": 0.098, "density_g_cm3": 0.089, "optical_permittivity": 0.029}, "partly_crystallised_but_counted_with_the_rest": {"stacks": "5 of 10", "cells_of_the_glass": "2 of 6"}, "definitions": "The barrier for holes is the channel's valence edge less the insulator's, and that for electrons is the insulator's conduction edge less the channel's. By our own rule, the glass's valence edge passes over one filled level for every 20 anions, which in oxides usually puts it 0.2 to 0.7 eV under the highest, and with nitrogen can put it further. Its conduction edge passes over up to as many empty levels that are spread over fewer than ten atoms.", "notes_on_the_results": {"caveats": ["Half or more of this design's stacks partly crystallised, so its mean barriers aren't those of a wholly amorphous insulator."]}, "run_times": ["r²SCAN and HSE06 on the channel's crystal in our DFT code (8 atoms): 8 s on 16 vCPUs (Intel Xeon).", "melt, quench and vibrations of the glass with PET-MAD, 6 runs (100 atoms): 776 to 1,995 s each on 4 vCPUs (AMD EPYC, Intel Xeon).", "r²SCAN relaxation of the glass in our DFT code, 6 runs (100 atoms): 135 to 831 s each on 16 vCPUs (AMD EPYC).", "levels of the glass in our DFT code, once with HSE06 and twice with dielectric-dependent PBE0, 6 runs (100 atoms): 531 to 915 s each on 16 vCPUs (AMD EPYC, Intel Xeon).", "melt and quench of the insulator on the channel with PET-MAD, 10 runs (275 atoms): 764 to 1,769 s each on 16 vCPUs (AMD EPYC, Intel Xeon).", "r²SCAN relaxation of the stack in our DFT code, 10 runs (371 atoms): 278 to 1,493 s each on 16 vCPUs (AMD EPYC, Intel Xeon)."]}